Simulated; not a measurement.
{"compound": "Sc(acac)3", "formula": "C15H21O6Sc", "g_per_mol": 342.3, "ligands_with_charges_guessed_from_their_bond_lengths": {"acac": "CC(=O)C=C(C)[O-], bound by 2 O in the start"}, "crystal": "This packing is hypothetical. The start is the measured structure of V(acac)3 (at 120 K, Kavitha et al., 2005, doi:10.1107/S1600536805018441; COD 2206240), with its V replaced by Sc. A real crystal of the compound, if there is one, may pack or join in another way, which would probably make it less volatile. As it's used here, it's in Pbca and is made of molecules, with 8 C15H21O6Sc in a primitive cell.", "method": "Plane-wave PAW DFT in VASP 6.6.1, at 520 eV, without spin–orbit coupling. rev-vdW-DF2 relaxed the crystal, with its cell and in its starting symmetry unless a mode at Γ proved clearly unstable, and the free molecule. r²SCAN-D4, r²SCAN+rVV10 and, in all but the dearest crystals, PBE0-D4 are single points on those structures. The compound is taken to stay this crystal and to evaporate whole: melting, other crystal forms, the loss of a ligand and decomposition weren't calculated, so a value doesn't show that it can be sublimed. Each molecule is in a cube that keeps it over 9 Å from its images, with a dipole correction. The crystal's k-mesh is 2×1×1 for its energies, in a primitive cell of 13.4×15.1×16.5 Å, and repeats over at least 10.5 Å for its relaxation. PBE0's exact exchange is cut off at 7 Å in both phases. No larger or smaller molecule was tried in the vapour. Every method shares rev-vdW-DF2's harmonic vibrations. The crystal has no thermal expansion or disorder, which overstates the entropy of sublimation and the pressure. The gas is ideal, with one conformer and any mirror image. Above its melting point the real pressure is the liquid's, which is lower. The vibrations come from finite differences, of 0.007 Å in the gas and 0.015 Å in the crystal, in a cell of 344 atoms at one k-point, with Phonopy and no dipole–dipole correction. Imaginary modes count as real, and none as under 8 cm⁻¹. By our own approximation, each group that can turn has a weak further spring, so that its entropy tends to a free rotor's and doesn't grow without limit.", "known_errors": ["In a check against measurements, rev-vdW-DF2 met our marks for enthalpies and temperatures, but missed our mark for changes between like compounds. They're mostly halides, carbonyls, cyclopentadienyls and β-diketonates, with no amide or alkoxide. Some vibrations, single points and gases' shapes were redone after its first scores.", "On 69 measured crystals the enthalpy's mean error was 13% in rev-vdW-DF2, 13% in r²SCAN-D4, 19% in r²SCAN+rVV10 and 11% in PBE0-D4, with biases of +8%, +3%, +17% and +3%. Part of that is the measurements', as two of one compound differ by 13% on average, in the 39 that have several. In rev-vdW-DF2 the change between 92 like pairs was off by 14 kJ/mol (81% of its mean size), with the right sign in 40 of the 53 changes of 10 kJ/mol or more.", "On 29, the kelvins at which a measured pressure is reached were off by 8%, 12%, 8% and 12%, in that order of methods, and the pressures by a mean 1.0, 1.6, 1.0 and 1.7 powers of ten. For the 16 metal-organics, hypothetical packings included, log10 of the calculated pressure over the measured one averaged +1.2, +1.9, +0.1 and +2.4, and 9 M(acac)3's entropies of sublimation were 12 to 20% too high, which r²SCAN+rVV10's high enthalpies offset.", "Hypothetical packings were off by 24% in 25 enthalpies and 15% in 6 temperatures, in rev-vdW-DF2. The worst temperature, ZrBr4's, was off by -44%.", "A second DFT program, our DFT code, repeated 44 early crystals' static energies on the same structures. It differed by a mean 1.5% in r²SCAN+rVV10, but was always lower in rev-vdW-DF2: by 4 to 7% for compounds with carbon, and by up to 18% for halides.", "In small crystals, 680 eV (six tested) or finer grids (five) moved the static energies by 0.6% at most. Another 3 Å on the least vacuum and the mesh's least repeat (eleven) moved them by up to 0.3%, or 2% in SbI3. A larger cell for the vibrations moved six crystals' entropies by up to 1.6%, and their lowest optical modes by up to 7%, but in 39 whose first cell had forces of over 0.04 eV/Å it moved the entropy by up to 6%, and in 17 of those a low mode by 10 to 58%. ", "For a random 30 early molecules of over 35 atoms, a longer search of the gas's shapes, from another seed, gained at most 0.6 kJ/mol (0.3% of the static energy). "], "spin": {"net_unpaired_electrons": "0", "about": "No other spin of the crystal's own molecule was calculated."}, "sublimation": [{"change": "Sc(acac)3, crystal → Sc(acac)3, gas", "static_energy_kJ_per_mol": {"rev-vdW-DF2": 142.3, "r²SCAN-D4": 134.0, "r²SCAN+rVV10": 148.8, "PBE0-D4": 130.5, "range": "18.3 kJ/mol, 13% of their mean size"}, "enthalpy_at_298_K_kJ_per_mol": {"rev-vdW-DF2": 137.3, "r²SCAN-D4": 129.0, "r²SCAN+rVV10": 143.8, "PBE0-D4": 125.5, "range": "18.3 kJ/mol, 14% of their mean size"}, "entropy_at_298_K_and_1_bar_J_per_mol_K": 281, "zero_point_change_kJ_per_mol": -6.0}], "vapour_pressure_over_the_crystal": {"°C": [25, 75, 125, 175], "log10_Pa": {"r²SCAN-D4": [-2.9, 0.3, 2.7, 4.6], "r²SCAN+rVV10": [-5.5, -1.9, 0.8, 2.9], "PBE0-D4": [-2.3, 3.2, 5.0]}, "K_at_which_it_is_133_Pa_(1_Torr)": {"rev-vdW-DF2": 409, "r²SCAN-D4": 384, "r²SCAN+rVV10": 429, "PBE0-D4": 374, "range": "55 K, 14% of their mean size"}}, "parts_of_the_first_static_energy_kJ_per_mol": {"parting_the_rigid_molecules_in_rev-vdW-DF2": 150.7, "their_relaxing_in_the_gas_in_rev-vdW-DF2": -8.4, "the_D4_term_of_r²SCAN-D4": 80.4, "the_D4_term_of_PBE0-D4": 137.5}, "in_rev-vdW-DF2": {"mean_bonds_Å": {"relaxed_crystal": {"Sc–O": 2.102}, "gas": {"Sc–O": 2.1}}, "crystal": {"density_g_per_cm3": 1.361, "short_contacts_between_molecules_Å": {"O···H": 2.33, "C···C": 3.3, "C···H": 2.81, "Sc···C": 4.15}, "lowest_optical_modes_at_Γ_cm-1": "20 20 22 22 23 26 26 27 30 30 32 32", "space_group": "Pbca", "hall_symbol": "-P 2ac 2ab", "cell_Å_and_degrees": [13.412, 16.456, 15.136, 90.0, 90.0, 90.0], "fractional_sites": "Sc 0.2789 0.7630 0.1419; O 0.1785 0.8452 0.2024; O 0.3423 0.8732 0.0978; O 0.2049 0.6712 0.2127; O 0.3820 0.7501 0.2448; O 0.1825 0.7512 0.0333; O 0.3646 0.6838 0.0653; C 0.2256 0.9737 0.1444; C 0.3071 0.6522 0.3392; C 0.2660 0.6598 0.9373; C 0.1645 0.9222 0.1951; C 0.3130 0.9477 0.1016; C 0.2212 0.6385 0.2889; C 0.3846 0.7054 0.3145; C 0.1847 0.7097 0.9614; C 0.3512 0.6493 0.9895; C 0.0807 0.9578 0.2489; C 0.3793 0.0097 0.0583; C 0.1419 0.5820 0.3228; C 0.4764 0.7103 0.3703; C 0.0944 0.7139 0.9030; C 0.4331 0.5930 0.9603; H 0.2083 0.0385 0.1434; H 0.3139 0.6213 0.4027; H 0.2627 0.6290 0.8735; H 0.0163 0.9162 0.2494; H 0.0592 0.0185 0.2254; H 0.1062 0.9640 0.3180; H 0.4566 0.0003 0.0807; H 0.3560 0.0722 0.0728; H 0.3787 0.0004 0.9860; H 0.0688 0.6126 0.3205; H 0.1569 0.5620 0.3908; H 0.1379 0.5283 0.2792; H 0.5345 0.6705 0.3419; H 0.4622 0.6912 0.4388; H 0.5080 0.7718 0.3687; H 0.0435 0.6632 0.9195; H 0.1134 0.7080 0.8327; H 0.0524 0.7702 0.9152; H 0.5064 0.6208 0.9734; H 0.4271 0.5768 0.8901; H 0.4283 0.5369 0.0001"}, "gas": {"Sc(acac)3": {"search": "The learned potential OrbMol-v2 relaxed 16 shaken starts, with any groups turned, and no other isomer tried. DFT relaxed the shape that it has in the crystal's start, and the potential's lowest. They ended within 0.3 kJ/mol.", "ligand_atoms_at_bonding_distance": "Sc has 6 O", "dipole_D": 0.01, "symmetry_within_0.3_Å": {"symmetry_number": 6, "is_chiral": true}, "lowest_modes_cm-1": "13 13 24 31 31 35 83 84 84 94 94 95", "structure_Å": "Sc 0.000 0.000 0.000; O -1.044 1.149 -1.415; O 1.630 0.602 -1.181; O -1.726 -0.237 1.173; O 0.329 1.565 1.362; O -0.398 -1.773 -1.054; O 1.210 -1.307 1.114; C 0.650 1.942 -2.878; C -1.549 1.473 2.812; C 0.900 -3.415 0.066; C -0.684 1.818 -2.448; C 1.739 1.336 -2.227; C -2.192 0.386 2.193; C -0.324 2.006 2.374; C -0.003 -2.986 -0.923; C 1.465 -2.561 1.030; C -1.790 2.496 -3.214; C 3.137 1.531 -2.754; C -3.510 -0.114 2.726; C 0.297 3.168 3.104; C -0.567 -3.974 -1.911; C 2.432 -3.107 2.048; H 0.850 2.541 -3.766; H -2.027 1.927 3.679; H 1.177 -4.468 0.087; H -2.511 1.735 -3.552; H -1.421 3.060 -4.080; H -2.334 3.174 -2.538; H 3.756 1.989 -1.967; H 3.166 2.158 -3.653; H 3.579 0.547 -2.976; H -4.267 -0.050 1.929; H -3.853 0.449 3.603; H -3.413 -1.179 2.988; H 1.296 2.874 3.463; H -0.310 3.509 3.952; H 0.444 4.002 2.399; H -1.665 -3.977 -1.829; H -0.186 -4.991 -1.756; H -0.324 -3.642 -2.932; H 3.390 -2.572 1.955; H 2.604 -4.185 1.933; H 2.048 -2.902 3.059"}}}, "doubts": ["Some of these results are doubtful; see the notes after them."], "notes_on_the_results": {"doubts": ["Free Sc(acac)3 has 2 modes under 15 cm⁻¹ in size. Unless it's only a group's turning, such a mode swings too far in the harmonic model, and each may overstate the pressure two to four times."]}, "run_times": ["r²SCAN single point on a molecule, to choose its spin, in VASP (43 atoms): 61 s on 16 vCPUs (AMD EPYC).", "rev-vdW-DF2 relaxation of a crystal and its cell in VASP (344 atoms): 7,230 s on 32 vCPUs (AMD EPYC).", "rev-vdW-DF2 force constants of a crystal by finite differences in VASP, 26 runs (344 atoms): 1,880 to 3,495 s each on 32 vCPUs (AMD EPYC, Intel Xeon).", "phonons and free energies from the force constants, in Phonopy (344 atoms): 9 s on 4 vCPUs (AMD EPYC).", "single points on a crystal, up to r²SCAN+rVV10, in VASP (344 atoms): 2,288 s on 32 vCPUs (AMD EPYC).", "single points on a crystal, up to PBE0, in VASP (344 atoms): 13,409 s on 32 vCPUs (AMD EPYC).", "rev-vdW-DF2 single point on a molecule in its crystal's shape, in VASP (43 atoms): 157 s on 16 vCPUs (Intel Xeon).", "a search of a molecule's shapes, with the learned potential OrbMol-v2 (43 atoms): 74 s on 8 vCPUs (AMD EPYC).", "rev-vdW-DF2 relaxation of a molecule in VASP, 2 runs (43 atoms): 1,190 to 3,181 s each on 16 vCPUs (AMD EPYC).", "rev-vdW-DF2 force constants of a molecule by finite differences in VASP, 2 runs (43 atoms): 1,670 to 2,686 s each on 16 vCPUs (AMD EPYC).", "single points on a molecule, up to r²SCAN+rVV10, in VASP (43 atoms): 330 s on 16 vCPUs (Intel Xeon).", "single points on a molecule, up to PBE0, in VASP (43 atoms): 717 s on 16 vCPUs (AMD EPYC)."]}